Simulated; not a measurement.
{"formula": "C11H12N4S2", "space_group": "P-1", "property": "effective masses", "method": {"name": "r²SCAN+rVV10 without spin–orbit coupling or phonons, as the bare bands' conductivity masses, averaged over each edge's carriers at 300 K", "program": "The DFT code and BoltzTraP2 26.3.1"}, "notes": ["A carrier's mass is the harmonic mean over directions.", "The distance to the next band is the least at one k-point, among the states within 0.1 eV of the edge.", "Coordinates of k are in the reciprocal axes of the conventional cell.", "The remaining notes are on the crystal's structure and ground state.", "In a crystal of molecules, the gap in r²SCAN+rVV10 was typically 35 to 45% narrower than by G₀W₀ in our tests."], "values": {"electron_mass_mₑ": 3.1, "electron_masses_by_direction_mₑ": {"at 8° from c": 1.6, "at 14° from the normal to the bc plane": 4.0, "at 7° from the normal to the ac plane": 15}, "electron_density_of_states_mass_mₑ": 4.2, "effective_density_of_conduction_states_at_300_K_per_cm3": 2.2e+20, "conduction_bottom_at": "near k = (0.53, 0.23, 0.07)", "distance_to_the_next_conduction_band_eV": 0.36, "hole_mass_mₑ": 3.0, "hole_masses_by_direction_mₑ": {"at 16° from b": 1.4, "at 21° from [10−1]": 4.3, "at 8° from [1−11]": 15}, "hole_density_of_states_mass_mₑ": 5.1, "effective_density_of_valence_states_at_300_K_per_cm3": 2.9e+20, "valence_top_at": "Γ", "distance_to_the_next_valence_band_eV": 0.03}, "structure": {"cell": {"a": 7.522, "b": 9.583, "c": 9.315, "alpha": 75.97, "beta": 71.97, "gamma": 68.54}, "sites": [["C", "2i", 0.0391, 0.0837, 0.2355], ["C", "2i", 0.0754, 0.6886, 0.5642], ["C", "2i", 0.0594, 0.8323, 0.1844], ["C", "2i", 0.1233, 0.9597, 0.1476], ["C", "2i", 0.1427, 0.7194, 0.0928], ["C", "2i", 0.2754, 0.9694, 0.0163], ["C", "2i", 0.2669, 0.4686, 0.9028], ["C", "2i", 0.294, 0.7306, 0.9612], ["C", "2i", 0.3364, 0.7698, 0.4559], ["C", "2i", 0.3611, 0.8566, 0.9252], ["C", "2i", 0.4629, 0.8662, 0.4187], ["H", "2i", 0.0575, 0.1768, 0.714], ["H", "2i", 0.0888, 0.1824, 0.1871], ["H", "2i", 0.0917, 0.6215, 0.125], ["H", "2i", 0.1152, 0.5264, 0.8937], ["H", "2i", 0.201, 0.511, 0.4325], ["H", "2i", 0.2722, 0.4151, 0.0197], ["H", "2i", 0.3251, 0.0681, 0.9862], ["H", "2i", 0.339, 0.384, 0.8258], ["H", "2i", 0.3762, 0.9853, 0.3974], ["H", "2i", 0.4186, 0.166, 0.6817], ["H", "2i", 0.4786, 0.8654, 0.8239], ["H", "2i", 0.5283, 0.8521, 0.5131], ["N", "2i", 0.0874, 0.9223, 0.6349], ["N", "2i", 0.1567, 0.798, 0.5611], ["N", "2i", 0.2159, 0.5999, 0.4659], ["N", "2i", 0.3751, 0.6485, 0.3973], ["S", "2i", 0.148, 0.3297, 0.3433], ["S", "2i", 0.4074, 0.598, 0.8345]], "relaxed_in": "r²SCAN+rVV10", "starting_structure": "a measured one from the Crystallography Open Database"}, "ground_state": {"method": "r²SCAN+rVV10", "program": "dft", "energy_above_hull_meV_per_atom": 237, "magnetic_order": "none"}, "notes_on_the_results": {"notes": ["The remaining notes are on the crystal's structure and ground state.", "Its volume ends 6% smaller than in the measured structure from which it began. The calculation leaves out thermal and zero-point expansion."], "on_the_method": {"known_error": "We have no test on crystals of molecules or on bands as narrow as its electrons' and holes', whose masses depend strongly on the functional, and whose real carriers often hop as small polarons."}}, "run_times": {"this_property": ["r²SCAN+rVV10 single point with band energies, 6 runs (58 atoms, 18 k-points): from 12 s (bands at 2 k-points) to 50 s (bands at 320 k-points) on 16 vCPUs (AMD EPYC), summing to 3.6 min.", "BoltzTraP2, band interpolation and Boltzmann transport (58 atoms, 5 bands, 583 irreducible k-points): 6 s on 4 vCPUs (AMD EPYC).", "Together these used 58 vCPU-minutes."]}}